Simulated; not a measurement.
{"formula": "Ag5AuSn2", "space_group": "Pbam", "property": "Mössbauer parameters", "of": {"nucleus": "197Au"}, "method": {"name": "r²SCAN", "program": "dft", "known_error": "Those of linear gold(I) were 11 to 38% too small, and those of square-planar gold(III) up to 1.9 mm/s off, most of all where the measured one is near zero."}, "notes": ["Spin–orbit coupling is left out, which can move the gradients at and beside Au and Sn. In our tests it moved some heavy elements' by next to nothing, and Bi's in Bi₂Se₃ by over half.", "Where the asymmetry is near 1, the signs and Vzz's axis say little.", "The remaining notes are on the crystal's structure and ground state.", "r²SCAN puts grey tin, the reference for Sn, about 0.1 eV per atom too far below white tin, the metal (against the real difference in Mehl et al., arXiv:2010.07168). So a metal's formation energy can be about 0.1 eV too high for each Sn atom, as our fit to measured intermetallics also finds, with a wide scatter. That changes its energy above the hull only where elemental Sn is a competing phase."], "values": {"sites": {"Au": {"isomer_shift_mm_per_s": null, "quadrupole_splitting_mm_per_s": 0.35, "Vzz_1e21_V_per_m2": 2.9, "asymmetry": 0.98}}}, "structure": {"cell": {"a": 6.013, "b": 12.034, "c": 4.172}, "sites": [["Ag", "2a", 0, 0, 0], ["Ag", "4g", 0.0141, 0.2512, 0], ["Ag", "4h", 0.2337, 0.872, 0.5], ["Au", "2c", 0, 0.5, 0], ["Sn", "4h", 0.2371, 0.6219, 0.5]], "relaxed_in": "r²SCAN", "starting_structure": "a calculated one from the Alexandria database"}, "ground_state": {"method": "r²SCAN", "program": "dft", "energy_above_hull_meV_per_atom": 56, "magnetic_order": "none"}, "notes_on_the_results": {"notes": ["The parameters are for atoms at rest. Velocities are for the γ ray of 77.3 keV. The splitting has the sign of eQVzz, for the ground level's tabulated quadrupole moment Q of +547 mb (Stone, IAEA, INDC(NDS)-0833, 2021).", "At Au the isomer shift comes out as +1.43 mm/s.", "At Au, a coarser mesh of k-points changes the quadrupole splitting by 0.04 mm/s.", "At Au the asymmetry is so near 1 that the quadrupole splitting and Vzz have no sign.", "By Löwdin's projections in the DFT code, Au's d orbitals hold 9.71 electrons, and dxy + dx²−y² − (dxz + dyz)/2 − dz² is −0.07, with z along the axis of Vzz. These counts move charge from anions to cations, so they compare only between sites with like neighbours, and to about 0.03 electron. A positive imbalance makes Vzz more positive, but uneven p orbitals, which aren't counted, often outweigh it.", "The isomer shift is against a source in Pt, from the density at the nucleus by a straight line that is fitted to the measured shifts of 12 sites. It misses those by nearly a fifth of their range, so the shift isn't given as a value."]}, "run_times": {"this_property": ["r²SCAN single point with electric field gradients (16 atoms, 616 k-points): 5.1 min on 4 vCPUs (Intel Xeon).", "r²SCAN single point with electric field gradients on a coarser k-mesh as a check (16 atoms, 288 k-points): 74 s on 4 vCPUs (Intel Xeon).", "r²SCAN single point (16 atoms, 288 k-points): 63 s on 16 vCPUs (Intel Xeon).", "Together these used 42 vCPU-minutes."]}}